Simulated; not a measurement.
{"step": "AlH(CH3)2I* → AlH(CH3)I* + CH3*", "face": "Al₃Ta(110)", "about": "Part of a network of reactions for the thermal atomic layer deposition of Al3Ta on itself. The slab was cut from the crystal at rev-vdW-DF2's lattice (a = 3.846, c = 8.550 Å), and is 8.1 Å thick, with its lowest 57% of atoms held and Al outermost. In rev-vdW-DF2 it had the lowest surface energy of 23 endings of 9 low-index faces that aren't polar, each in its smallest cell, at chemical potentials midway between those of the film's equilibria with its two neighbouring solids. In rev-vdW-DF2's tests of this slab with Cl, CO and an adatom, a finer k-mesh than the energies' moved an energy of adsorption by up to 0.01 eV (0.7%), a wider cell (where the site was the same) by 0.01 eV (0.6%), and more held layers by 0.04 eV (2.3%), where the percentages are of those energies' mean size.", "method": "Plane-wave PAW DFT in our DFT code. rev-vdW-DF2 made the structures and vibrations, from starts that learned potentials proposed, and r²SCAN+rVV10, optB88-vdW and RPBE are single points on those structures. optB88-vdW is close kin to rev-vdW-DF2, so their agreement shows little, and RPBE has no dispersion, so it binds large fragments too weakly. A star marks what is adsorbed. Each fragment is alone in its cell on a clean face, where a film that grows is crowded and rough. Energies are electronic, with no zero-point energy unless they say so. The slab is Al66Ta18, with its lowest 48 atoms held, in a cell of 1.40 nm² by 27.5 Å, with a dipole correction. Its k-mesh is 2×2 shifted for structures and 3×3 for energies, which are extrapolated from a Gaussian smearing of 0.2 eV. Each energy had a search for lower electronic states. rev-vdW-DF2's also tested for a magnet, and the other methods have spin only where it found one. Wavenumbers are with the slab held still, so by the reduced mass the stretch of a bond to one of its atoms is too low, by up to about half where that atom is much the lighter. Reactants and products are each at their lowest found, and apart, from runs that aren't among those timed here. Atoms count as bonded within 1.22 times the sum of their covalent radii plus 0.1 Å, and hollows of different stacking aren't told apart.", "search": "The learned potential PET-MAD began 18 scans and 40 guesses with the bonds half made, and refined the lowest, which it also tried at 24 other places. Another learned potential climbed from 32 copies of the lowest tops. DFT tried 2 of the lowest paths, and a lower one may exist. Moves between sites and conformers are taken to be faster than the step. One calculator jumped between all these structures, which is the likely cause of any warning on its trajectory's energy.", "known_errors": ["Against 15 barriers of small molecules on Ru, Rh, Ir and NiAl, derived from measurements (three are those of functionals that match molecular beams, one of them RPBE), the mean absolute error was 0.41 eV (46% of the mean size) in rev-vdW-DF2, 0.50 (55%) in r²SCAN+rVV10, 0.35 (39%) in optB88-vdW and 0.16 (18%) in RPBE. On average rev-vdW-DF2 put the 7 from the gas 0.56 eV (77%) too low, the 5 splittings on the surface 0.29 eV (31%) too low and the 3 recombinations 0.28 eV (22%) too high. In rev-vdW-DF2, 29 differences between them of over 0.2 eV (0.87 on average) were 58% off, and 86% had the right sign. So rev-vdW-DF2 missed our pass mark (0.2 eV and 25%, with differences under 50% off and 85% right in sign). RPBE met it. Trends between faces are barely tested. No measured case had a halogen, a precursor or a large ligand, or was on Mo or a silicide.", "In all 26 whole reactions that were checked against tabulated enthalpies (of metal halides, carbonyls and RuO₄), all four methods put the way from the gaseous precursor to the film too far uphill, by a mean 1.6 to 1.9 eV a molecule (47% to 57% of the mean size). Their spread doesn't show this error, and how it's shared among the steps is unknown.", "A random 162 steps were searched again on PET-MAD alone, about three times as hard and from another seed. In rev-vdW-DF2 its top was over 0.1 eV lower (about 14% of a typical barrier) in 24, and that much higher in 11. Only 10 of the lower ones were converged saddles that lead to the products, and those were at most 0.5 eV lower.", "As a test of the program alone, VASP made r²SCAN+rVV10 single points on the same structures for 1099 steps of smaller fragments without spin. Its barriers differed from our DFT code's by a mean 0.004 eV (0.6% of their mean size), and by at most 0.03."], "outcome": "The top is a saddle that was converged on DFT's forces, with a negative curvature along its mode. DFT relaxations from its two sides gave the structures before and after it. Those could stop at 0.05 eV/Å, so either may be a shelf and no true minimum.", "top_above_the_reactants_eV": {"rev-vdW-DF2": 0.67, "r²SCAN+rVV10": 0.61, "optB88-vdW": 0.84, "RPBE": 1.04, "range": "0.43 eV, 54% of their mean size (0.23 eV without RPBE)"}, "reaction_energy_eV": {"rev-vdW-DF2": -0.39, "r²SCAN+rVV10": -0.45, "optB88-vdW": -0.28, "RPBE": -0.27, "range": "0.18 eV, 52% of their mean size (0.17 eV without RPBE)", "signs": "agree"}, "rates": {"about": "By transition-state theory, at kT/h over the highest in free energy of the top and the two sides, with no tunnelling, diffusion or count of equivalent paths. Where two fragments meet, a constant is per site, and is to be multiplied by both coverages. The adsorbate's atoms vibrate harmonically on a rigid slab, with imaginary modes and those under 50 cm⁻¹ raised to that, which understates the entropy of what is loosely bound.", "°C": [200, 300, 400], "forward": {"rev-vdW-DF2_zero_point_change_to_the_top_eV": 0.0, "rev-vdW-DF2_prefactor_over_the_top_at_300_°C_per_s": "5.6e+11", "log10_rate_constant_per_s": {"rev-vdW-DF2": [4.6, 5.9, 6.7], "r²SCAN+rVV10": [5.3, 6.4, 7.2], "optB88-vdW": [2.8, 4.4, 5.5], "RPBE": [0.7, 2.6, 4.0], "range": [4.6, 3.8, 3.2], "range_without_RPBE": [2.5, 2.0, 1.7]}}, "backward": {"rev-vdW-DF2_zero_point_change_to_the_top_eV": 0.02, "rev-vdW-DF2_prefactor_over_the_top_at_300_°C_per_s": "5.3e+11", "log10_rate_constant_per_s": {"rev-vdW-DF2": [0.2, 2.2, 3.6], "r²SCAN+rVV10": [0.2, 2.2, 3.6], "optB88-vdW": [-0.4, 1.7, 3.2], "RPBE": [-2.4, 0.0, 1.8], "range": [2.6, 2.2, 1.8], "range_without_RPBE": [0.6, 0.5, 0.4]}}}, "in_rev-vdW-DF2": {"apart": {"AlH(CH3)2I*": "H to 1 Al; I to 1 Al", "AlH(CH3)I*": "Al to 3 Al and 1 Ta; H to 1 Al; I to 1 Al", "CH3*": "C to 1 Al"}, "along_the_path": {"before": {"eV_against_the_top_on_the_structures_mesh": -0.35, "parting_Al1–C2_Å": 2.15, "bonded": "Al to 2 Al and 1 Ta; C to 1 Al; H to 1 Al and 1 Ta; I to 1 Al"}, "top": {"eV_against_the_top_on_the_structures_mesh": 0.0, "parting_Al1–C2_Å": 2.62, "bonded": "Al to 3 Al and 1 Ta; C to 1 Al; H to 2 Al and 1 Ta; I to 1 Al"}, "after": {"eV_against_the_top_on_the_structures_mesh": -0.31, "parting_Al1–C2_Å": 3.7, "bonded": "Al to 2 Al and 1 Ta; C to 1 Al; H to 1 Ta; I to 1 Al"}}, "at_the_top": {"bonds_to_the_slab_Å": {"Al1–Ta(s)": [2.83], "Al1–Al(s)": [2.86, 3.01, 3.11], "C2–Al(s)": [2.06], "H10–Ta(s)": [1.84], "H10–Al(s)": [1.86, 1.99], "I11–Al(s)": [2.95]}, "own_bonds_Å": {"Al1–C6": 1.98, "Al1–H10": 1.84, "Al1–I11": 2.74}, "bader_charge_e": -1.53, "bader_charges_e": {"Al1": 1.69, "C2": -0.79, "C6": -0.72, "I11": -0.7}, "work_function_eV": {"clean": 4.01, "with_it": 4.04}, "d_band_centre_of_the_bonded_atoms_when_clean_eV": 0.47, "largest_move_of_a_slab_atom_Å": 0.3, "wavenumbers_cm-1": "113i 27 46 68 78 97 133 145 180 210 217 225 413 559 590 629 645 660 686 966 1170 1193 1380 1389 1392 1404 1612 2896 2927 2959 2994 3006 3007", "structure_Å": "Al1 0.00 0.00 1.62; C2 -1.31 -2.17 2.28; H3 -0.54 -1.89 3.03; H4 -2.25 -1.67 2.56; H5 -1.46 -3.25 2.47; C6 -0.88 0.97 3.11; H7 -1.96 1.06 2.95; H8 -0.46 1.98 3.22; H9 -0.71 0.42 4.05; H10 0.42 -1.21 0.31; I11 2.20 -1.20 2.73; Ta(s) 0.32 -0.15 -1.19; Al(s) -1.07 2.06 -0.05; Al(s) -1.15 -2.42 0.25; Al(s) 1.72 2.02 0.00; Al(s) 1.85 -2.39 0.06"}}, "run_times": ["a search for a fragment's poses with the learned potential PET-MAD (95 atoms): 520 s on 16 vCPUs (Intel Xeon).", "a search for a step's saddles with the learned potential PET-MAD (95 atoms): 1,462 s on 16 vCPUs (Intel Xeon).", "rev-vdW-DF2 search for a saddle and its ends in our DFT code, with the learned potential PET-MAD choosing the steps, 2 runs (95 atoms): 476 to 614 s each on 16 vCPUs (AMD EPYC, Intel Xeon).", "rev-vdW-DF2 relaxation of a slab in our DFT code (84 atoms): 35 s on 16 vCPUs (AMD EPYC).", "rev-vdW-DF2 single point on a slab in our DFT code, with a search for lower electronic states, 3 runs (84 to 95 atoms): 17 to 616 s each on 16 vCPUs (AMD EPYC, Intel Xeon).", "r²SCAN+rVV10 single point on a slab in our DFT code, with a search for lower electronic states, 2 runs (84 to 95 atoms): 101 to 1,155 s each on 16 vCPUs (AMD EPYC, Intel Xeon).", "optB88-vdW single point on a slab in our DFT code, with a search for lower electronic states, 2 runs (84 to 95 atoms): 38 to 74 s each on 16 vCPUs (AMD EPYC, Intel Xeon).", "RPBE single point on a slab in our DFT code, with a search for lower electronic states, 2 runs (84 to 95 atoms): 43 to 49 s each on 16 vCPUs (AMD EPYC).", "searches for saddles and their ends with a learned potential, and not DFT (95 atoms): 12 s on one shared H100.", "rev-vdW-DF2 force constants of an adsorbate by finite differences in our DFT code, 2 runs (95 atoms): 763 to 2,282 s each on 16 vCPUs (Intel Xeon)."]}